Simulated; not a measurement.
{"formula": "Cs4Au2BiAs", "space_group": "Amm2", "property": "orbital make-up of the electronic states", "method": {"name": "r²SCAN+rVV10, with Löwdin's projections of the states", "program": "our DFT code", "known_error": "In our tests on 61 crystals, our DFT code and VASP agreed within 0.05 eV on a centre and 1 point on a share nine times in ten, but another choice of orbitals often changes a share by 10 to 60% of itself, and typically moves a centre by 0.1 eV, or by 0.3 for an early metal's d and 0.7 for a metal's p."}, "notes": ["Our DFT code projects the states on free atoms' orbitals, made orthogonal by Löwdin's method, and our own script averages over energy, so counts and shares are approximate.", "A shell's centre is the mean energy of the middle 80% of its filled states, over all its element's atoms, and its marks are the means around their 10% and 90% points. Its count includes its share of the bonds, so a formally empty shell has one too.", "Energies are from the valence-band top, and states are counted down to −12 eV, or −17 for Cs 5p, Bi 6s, Bi 6p, As 4s and As 4p. A shell may have gaps between its marks, so its centre is a mean and needn't be a level. Weight in a distant band can pull a mark far out, and the centre too.", "The shares of the highest filled and the lowest empty state are means over any states that are degenerate with them. Those within 0.3 eV can differ, since a flatter band nearby can outweigh that state.", "The empty d shell of Cs isn't projected on, so the other atoms' shares take in part of that weight.", "These states are calculated without spin–orbit coupling, which would split Au 5d, Bi 6p and Cs 5p.", "The remaining notes are on the crystal's structure and ground state.", "With spin–orbit coupling a gap in r²SCAN+rVV10 is usually too narrow, so it needn't be nearer the real one than the gap without."], "caution": "Some of these results are doubtful; see the notes after them.", "values": {"filled_shells": {"Cs 5p": {"electrons_per_atom": 6.0, "centre_eV": -9.9, "lower_mark_eV": -10.5, "upper_mark_eV": -9.4}, "Au 5d": {"electrons_per_atom": 9.8, "centre_eV": -3.81, "lower_mark_eV": -4.6, "upper_mark_eV": -3.0}, "Bi 6s": {"electrons_per_atom": 1.8, "centre_eV": -10.17, "lower_mark_eV": -11.0, "upper_mark_eV": -7.6}, "Bi 6p": {"electrons_per_atom": 4.4, "centre_eV": -1.33, "lower_mark_eV": -4.1, "upper_mark_eV": -0.3}, "As 4s": {"electrons_per_atom": 1.8, "centre_eV": -10.02, "lower_mark_eV": -11.0, "upper_mark_eV": -5.6}, "As 4p": {"electrons_per_atom": 4.4, "centre_eV": -1.62, "lower_mark_eV": -4.6, "upper_mark_eV": -0.3}}, "shares_within_0.3_eV_of_the_valence_band_top_percent": {"Bi 6p": 39, "As 4p": 34, "Au 5d": 11, "the rest": 16}, "shares_within_0.3_eV_of_the_conduction_band_bottom_percent": {"As 4p": 6, "Bi 6p": 4, "Bi 6s": 1, "Au 5d": 1, "As 4s": 1, "the rest": 87}, "shares_of_the_highest_filled_state_percent": {"Bi 6p": 38, "As 4p": 37, "Au 5d": 11, "the rest": 14}, "shares_of_the_lowest_empty_state_percent": {"As 4p": 6, "Bi 6p": 3, "Bi 6s": 2, "As 4s": 1, "the rest": 89}}, "structure": {"cell": {"a": 6.951, "b": 11.383, "c": 7.865}, "sites": [["Cs", "4d", 0, 0.1635, 0], ["Cs", "4e", 0.5, 0.1736, 0.3402], ["Au", "4c", 0.2765, 0, 0.6923], ["Bi", "2a", 0, 0, 0.4429], ["As", "2b", 0.5, 0, 0.9397]], "relaxed_in": "r²SCAN+rVV10", "starting_structure": "a calculated one from the Open Quantum Materials Database"}, "ground_state": {"method": "r²SCAN+rVV10", "program": "our DFT code", "energy_above_hull_meV_per_atom": 3, "magnetic_order": "none"}, "notes_on_the_results": {"notes": ["The highest energy at which Cs 5p holds most of the states is −9.19 eV, and the next band begins 4.25 eV above that.", "The rest of the states lies in shells that aren't named, such as most elements' outer s, or in no orbital, as between the atoms. At the conduction-band bottom it is so large that the named shells are a poor description. Most metals' empty p shells aren't projected on, so their neighbours' counts and shares take in part of that weight.", "The remaining notes are on the crystal's structure and ground state.", "Spin–orbit coupling narrows the gap in r²SCAN+rVV10 little, if at all. In our tests on such compounds of Pb, Bi or Po, that gap was typically 20 to 30% narrower than HSE06's, which may itself be too wide."]}, "run_times": {"this_property": ["Our DFT code, r²SCAN+rVV10 single point with density of states (8 atoms, 4×4×4 k-mesh, 648-point k-mesh for the density of states): 37 s on 16 vCPUs (AMD EPYC)."]}}